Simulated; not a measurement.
{"formula": "CrRh2Ir5", "space_group": "I4/mmm", "property": "electric field gradients and quadrupole couplings", "method": {"name": "r²SCAN", "program": "dft", "known_error": "These runs use the DFT code's usual PAW data, as the ground state did."}, "notes": ["The gradients are for atoms at rest. Vzz is the tensor's principal value of largest size. A coupling is the size of eQVzz/h, for the isotope's tabulated quadrupole moment Q (Stone, IAEA, INDC(NDS)-0833, 2021). A site's number counts its element's sites in the structure's order.", "Spin–orbit coupling is left out, which can move the gradients at and beside Ir. In our tests it moved some heavy elements' by next to nothing, and Bi's in Bi₂Se₃ by over half.", "The gradients are those of the magnetic state, whose order, uneven filling of the orbitals or slight distortion can give a site a gradient or an asymmetry that the structure's symmetry forbids. Where it makes a site's atoms differ, the largest is given. An NQR line leaves out the hyperfine field of that order, which would split it.", "The remaining notes are on the crystal's structure and ground state.", "r²SCAN puts the magnetic metals Cr, Fe and Co too low in energy beside many of their compounds, so one that has been made can seem unstable, most of all where that element is among its competing phases.", "r²SCAN can give a metal moments that are too large, or that the real one lacks, and can choose the wrong order."], "caution": "Some of these results are doubtful; see the notes after them.", "values": {"sites": {"Cr": {"Vzz_1e21_V_per_m2": -0.89, "asymmetry": 0.0, "isotope": "53Cr", "quadrupole_coupling_size_MHz": 3.22, "highest_NQR_line_MHz": 1.61}, "Rh": {"Vzz_1e21_V_per_m2": 0.42, "asymmetry": 0.0}, "Ir1": {"Vzz_1e21_V_per_m2": -7.98, "asymmetry": 0.0, "Vzz_axis": "along c", "isotope": "191Ir", "quadrupole_coupling_size_MHz": 158, "highest_NQR_line_MHz": 78.8}, "Ir2": {"Vzz_1e21_V_per_m2": -3.3, "asymmetry": 0.24, "Vzz_axis": "at right angles to c", "isotope": "191Ir", "quadrupole_coupling_size_MHz": 65.1, "highest_NQR_line_MHz": 32.9}}}, "structure": {"cell": {"a": 3.809, "c": 15.294}, "sites": [["Cr", "2a", 0, 0, 0], ["Rh", "4e", 0, 0, 0.2513], ["Ir", "2b", 0, 0, 0.5], ["Ir", "8g", 0, 0.5, 0.1233]], "relaxed_in": "r²SCAN", "starting_structure": "a calculated one from the Alexandria database"}, "ground_state": {"method": "r²SCAN", "program": "dft", "energy_above_hull_meV_per_atom": 11, "magnetic_order": "ferromagnetic"}, "notes_on_the_results": {"notes": ["By Löwdin's projections in the DFT code, Ir1's d orbitals hold 7.85 electrons, and dxy + dx²−y² − (dxz + dyz)/2 − dz² is +0.05, with z along the axis of Vzz; Ir2's d orbitals hold 7.86 electrons, and dxy + dx²−y² − (dxz + dyz)/2 − dz² is +0.04, with z along the axis of Vzz. These counts move charge from anions to cations, so they compare only between sites with like neighbours, and to about 0.03 electron. A positive imbalance makes Vzz more positive, but uneven p orbitals, which aren't counted, often outweigh it.", "The gradient at Ir1 and Ir2 is less sure than the known error says.", "At Cr and Rh, a coarser mesh of k-points may change the gradient by up to a quarter, or by 0.04 × 10²¹ V/m² where it is small."]}, "run_times": {"this_property": ["r²SCAN single point with electric field gradients (8 atoms, 3,888 k-points, spin-polarised): 54 s on 16 vCPUs (Intel Xeon).", "r²SCAN single point with electric field gradients on a coarser k-mesh as a check (8 atoms, 1,728 k-points, spin-polarised): 5.2 min on 4 vCPUs (Intel Xeon).", "r²SCAN single point (8 atoms, 784 k-points, spin-polarised): 75 s on 4 vCPUs (AMD EPYC).", "Together these used 40 vCPU-minutes."]}}